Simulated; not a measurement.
{"formula": "CuAl2Cr3S8", "space_group": "R3m", "property": "phonon spectrum", "method": {"name": "harmonic phonons by finite displacements in r²SCAN", "program": "The DFT code for the forces and phonopy 4.13 for the interpolation, with our own scripts for the force constants and sums", "known_error": "In our tests of r²SCAN on magnetic insulators, mostly with a U, the highest optical frequency at Γ, without any longitudinal shift, was typically 1% from the measured one and at worst 35% (17 crystals), and the entropy, which lacks the spins' part, up to 22% too low (4)."}, "notes": ["The force constants are from frozen waves at 6 distinct wavevectors, on a superlattice that is at least 14 Å across.", "Its magnetic state has less symmetry than its space group, as has any distortion that comes with it, which can split modes, and where it makes two kinds of one named point, the softer is listed.", "The LO–TO splitting is from Born charges and ε∞ found by perturbation theory with PBEsol+U, on the crystal as relaxed in PBEsol+U, with a U of 2.8 eV on Cr, so the longitudinal modes and the highest frequency are less sure than the rest.", "The optical frequencies at Γ are without the shift of the longitudinal modes.", "The sums over the modes are given whether or not the crystal survives to each temperature, and leave out anharmonicity, thermal expansion and the spins' part.", "An instability between the calculated wavevectors could be missed, as could a weak one to a uniform strain.", "The Debye temperature is that of a Debye spectrum with the same mean frequency, and can lie far from the usual one, which rests on the sound waves.", "The dispersion's lines are in the reciprocal axes of the conventional cell, and run from Γ up to the wave that doubles the primitive cell. A point with * is interpolated, which is least sure for the lowest branches, and can make a real mode imaginary. At ζ = 0 the longitudinal modes have their shift for that direction. The moments make some equivalent directions unlike. Each line is only one of those, and its indices don't say which.", "Wavevectors q are in the reciprocal axes of the conventional cell.", "The remaining notes are on the crystal's structure and ground state.", "r²SCAN can choose the wrong magnetic order, or give one to a crystal that really has none."], "caution": "The crystal's structure or ground state is in some doubt; see the notes after the results.", "structure": {"cell": {"a": 7.019, "c": 17.247}, "sites": [["Cu", "3a", 0, 0, 0], ["Al", "3a", 0, 0, 0.2509], ["Al", "3a", 0, 0, 0.6333], ["Cr", "9b", 0.1707, 0.8293, 0.4584], ["S", "3a", 0, 0, 0.3826], ["S", "3a", 0, 0, 0.8678], ["S", "9b", 0.1571, 0.8429, 0.713], ["S", "9b", 0.1775, 0.8225, 0.2082]], "relaxed_in": "r²SCAN", "starting_structure": "a calculated one from the Materials Project"}, "values": {"has_imaginary_modes": false, "highest_frequency_cm-1": 461, "optical_frequencies_at_gamma_cm-1": [121, 122, 122, 140, 141, 141, 170, 172, 179, 200, 203, 223, 225, 239, 247, 247, 254, 256, 257, 307, 311, 312, 313, 315, 316, 318, 328, 328, 335, 337, 338, 376, 396, 397, 398, 411, 414, 416, 427], "highest_longitudinal_frequency_at_gamma_cm-1": 457, "frequencies_at_zone_boundary_cm-1": {"q = (0, 0, 3/2)": [78, 78, 108, 108, 120, 132, 142, 145, 180, 181, 181, 199, 204, 207, 210, 238, 241, 253, 254, 254, 270, 271, 276, 289, 290, 305, 313, 313, 327, 327, 329, 339, 340, 351, 359, 374, 375, 404, 412, 415, 416, 461], "q = (1/2, 0, 1/2)": [79, 82, 106, 108, 123, 132, 135, 138, 167, 179, 184, 196, 203, 205, 212, 233, 239, 253, 260, 265, 266, 268, 288, 295, 297, 302, 308, 318, 324, 327, 331, 332, 333, 341, 366, 378, 378, 395, 413, 417, 427, 446], "q = (0, 1/2, 1)": [96, 96, 117, 120, 122, 140, 143, 155, 167, 179, 185, 189, 198, 218, 220, 229, 238, 244, 245, 251, 270, 277, 285, 291, 295, 308, 309, 316, 323, 324, 329, 336, 338, 355, 363, 374, 384, 388, 398, 412, 416, 452]}, "dispersion_cm-1": {"(ζ, 0, 0)": {"ζ = 0": [0, 0, 0, 121, 122, 122, 141, 141, 141, 170, 172, 179, 201, 203, 223, 225, 239, 247, 247, 254, 257, 258, 307, 311, 312, 314, 316, 317, 318, 328, 328, 337, 338, 345, 376, 396, 397, 399, 411, 414, 427, 434], "ζ = 3/4*": [76, 90, 112, 116, 124, 134, 142, 149, 161, 168, 172, 191, 204, 210, 225, 237, 240, 249, 251, 259, 260, 270, 279, 292, 299, 308, 312, 320, 325, 325, 329, 335, 340, 346, 366, 376, 382, 398, 411, 412, 422, 452], "ζ = 3/2": [96, 98, 118, 120, 123, 141, 146, 157, 168, 181, 185, 190, 198, 217, 219, 229, 231, 244, 245, 251, 269, 277, 285, 292, 295, 309, 310, 318, 324, 324, 329, 337, 341, 356, 364, 374, 385, 387, 399, 410, 417, 454]}, "(ζ, ζ, 0)": {"ζ = 0": [0, 0, 0, 121, 122, 123, 141, 141, 141, 170, 172, 179, 201, 203, 223, 225, 239, 247, 247, 254, 256, 258, 307, 311, 312, 314, 316, 317, 318, 328, 328, 336, 338, 347, 376, 396, 397, 400, 412, 415, 427, 433], "ζ = 1/3*": [93, 104, 112, 119, 130, 135, 139, 152, 155, 173, 188, 193, 198, 213, 217, 230, 240, 248, 256, 258, 264, 269, 283, 294, 298, 303, 311, 320, 322, 328, 329, 335, 338, 352, 364, 365, 386, 394, 406, 414, 420, 448], "ζ = 1/2": [96, 98, 118, 120, 123, 141, 146, 157, 168, 181, 185, 190, 198, 217, 219, 229, 231, 244, 245, 251, 269, 277, 285, 292, 295, 309, 310, 318, 324, 324, 329, 337, 341, 356, 364, 374, 385, 387, 399, 410, 417, 454]}, "(0, 0, ζ)": {"ζ = 0": [0, 0, 0, 121, 122, 122, 140, 141, 141, 170, 172, 179, 200, 203, 223, 225, 239, 247, 247, 254, 256, 257, 307, 311, 312, 313, 315, 316, 321, 328, 328, 335, 338, 352, 376, 396, 397, 398, 411, 413, 416, 457], "ζ = 3/4*": [50, 50, 97, 117, 117, 130, 137, 146, 148, 169, 171, 188, 205, 208, 230, 231, 245, 246, 249, 250, 263, 263, 290, 299, 300, 311, 318, 318, 324, 325, 326, 337, 338, 350, 370, 386, 387, 400, 413, 414, 416, 459], "ζ = 3/2": [78, 78, 108, 108, 120, 132, 142, 145, 180, 181, 181, 199, 204, 207, 210, 238, 241, 253, 254, 254, 270, 271, 276, 289, 290, 305, 313, 313, 327, 327, 329, 339, 340, 351, 359, 374, 375, 404, 412, 415, 416, 461]}}, "density_of_states": {"bin_width_cm-1": 25, "percent_of_modes": [0, 0, 1, 3, 7, 7, 5, 6, 5, 8, 10, 6, 10, 11, 4, 6, 7, 2, 1]}, "mean_frequency_cm-1": 263, "mean_frequency_by_element_cm-1": {"Cu": 131, "Al": 300, "Cr": 238, "S": 280}, "debye_temperature_of_the_mean_frequency_K": 505, "widest_gap_cm-1": 0, "zero_point_energy_meV_per_atom": 49.0, "vibrational_free_energy_meV_per_atom": {"50 K": 49, "100 K": 47, "200 K": 37, "298 K": 17, "600 K": -82, "1000 K": -273}, "vibrational_entropy_J_per_K_mol_atoms": {"50 K": 1.1, "100 K": 5.1, "200 K": 15.0, "298 K": 23.0, "600 K": 39.1, "1000 K": 51.6}, "isochoric_heat_capacity_J_per_K_mol_atoms": {"50 K": 2.9, "100 K": 9.7, "200 K": 18.4, "298 K": 21.6, "600 K": 24.0, "1000 K": 24.6}, "isochoric_specific_heat_at_298_K_J_per_g_K": 0.569, "mean_on_site_force_constant_N_per_m": {"Cu": 75, "Al": 163, "Cr": 199, "S": 163}, "rms_displacement_along_one_axis_at_298_K_Å": {"Cu": 0.096, "Al": 0.081, "Cr": 0.073, "S": 0.076}, "rms_displacement_along_one_axis_at_0_K_Å": {"Cu": 0.047, "Al": 0.05, "Cr": 0.041, "S": 0.047}, "rms_displacement_by_axis_at_298_K_Å": {"Cu": {"c": 0.097, "perpendicular to c": 0.096}, "Al": {"c": 0.078, "perpendicular to c": 0.082}, "Cr": {"c": 0.073, "perpendicular to c": 0.073}, "S": {"c": 0.076, "perpendicular to c": 0.076}}}, "ground_state": {"method": "r²SCAN", "program": "dft", "energy_above_hull_meV_per_atom": 0, "magnetic_order": "antiferromagnetic"}, "notes_on_the_results": {"notes": ["The zone's boundary is listed only where a wave doubles the cell. The softest mode there has 40% of its kinetic energy on S, 35% on Cr and 22% on Cu, and moves the atoms mostly perpendicular to c. Cu moves furthest.", "The spectrum has no gap wider than 6 cm⁻¹.", "The forces are those of its calculated antiferromagnetic order at 0 K.", "The remaining notes are on the crystal's structure and ground state.", "Without a U, the gap in r²SCAN of a compound with moments on an open d shell can be several times too narrow."]}, "run_times": {"this_property": ["r²SCAN single point, 210 runs (spin-polarised): from 39 s (28 atoms, 64 k-points) to 2.6 min (56 atoms, 32 k-points) on 16 vCPUs, summing to 4.6 h.", "PBEsol+U single point (28 atoms, 24 k-points, spin-polarised): 34 s on 4 vCPUs (AMD EPYC).", "PBEsol+U single point (28 atoms, 90 k-points, spin-polarised): 23 s on 16 vCPUs (AMD EPYC).", "PBEsol+U relaxation (28 atoms, 24 k-points, spin-polarised, 5 steps): 19 s on 16 vCPUs (AMD EPYC).", "PBEsol+U single point with band energies, 3 runs (28 atoms, 90 k-points, spin-polarised): from 27 s (bands at 15 k-points) to 94 s (bands at 97 k-points) on 16 vCPUs (AMD EPYC), summing to 2.6 min.", "PBEsol+U DFPT permittivity and Born charges with their ground state (28 atoms, 60 k-points, further k-points of its own for the field's response, spin-polarised): 2.8 min on 16 vCPUs (AMD EPYC).", "phonopy, phonon spectrum and thermal properties from given force constants (14 atoms): 5 s on 4 vCPUs (AMD EPYC).", "phonopy, phonon density of states from given force constants (14 atoms): 3 s on 4 vCPUs (AMD EPYC).", "phonopy, phonon dispersion from given force constants (14 atoms): 2 s on 4 vCPUs (AMD EPYC).", "Together these used 75 vCPU-hours."]}}